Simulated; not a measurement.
{"formula": "CrCoB", "space_group": "Fmmm", "property": "magnetic ground state among collinear orders", "method": {"name": "r²SCAN", "program": "dft", "known_error": "On metals of V to Ni other than oxides and halides in our tests, it told rightly whether a magnet has a net moment or is an antiferromagnet in 82 of 96, made strong magnets' net moments 14% too large on average, and gave moments to 13 of 22 that have no magnetic order. Its competing phases and elements may have used any of our builds. Put on one zero, their energies agreed within 0.13 meV per atom in nine of ten, but about one magnetic run in fifty ended in another state."}, "notes": ["The moments are spins alone, and a site's is that within a sphere whose radius is about 0.4 of its atom's shortest bond.", "The polarisation is averaged over about 0.1 eV.", "Moments that are too large can reverse the polarisation's sign, as they do in iron.", "r²SCAN puts the magnetic metals Cr, Fe and Co too low in energy beside many of their compounds, so one that has been made can seem unstable, most of all where that element is among its competing phases.", "In our tests r²SCAN made most magnetic metals' net moments too large, a few by over half. A weak moment can be several times too large, and even a large one may not be real."], "caution": "Some of these results are doubtful; see the notes after them.", "values": {"magnetic_order": "ferrimagnetic", "kind_of_order_is_decided_in_this_method": true, "net_moment_μB_per_formula_unit": 1.02, "magnetisation_T": 0.43, "site_moments_μB": {"Cr": [1.81, -1.81], "Co": 1.12}, "spin_polarisation_at_fermi_level_percent": 29, "list_of_orders": [{"order": "the ground state's order (spins opposed in all of the Cr–Cr pairs at 2.32 Å, all at 2.41 Å, none of the Co–Co pairs at 2.42 Å and half of the Co–Cr pairs at 2.68 Å)", "energy_meV_per_magnetic_atom": -50}, {"order": "parallel spins (0.3 μB on Cr and 1.4 μB on Co)", "energy_meV_per_magnetic_atom": 0}, {"order": "spins opposed in all of the Cr–Cr pairs at 2.32 Å and all at 2.41 Å (no moment on Co)", "energy_meV_per_magnetic_atom": 20}]}, "structure": {"cell": {"a": 4.183, "b": 7.054, "c": 7.45}, "sites": [["Cr", "8h", 0, 0.1645, 0], ["Co", "8i", 0, 0, 0.3319], ["B", "8f", 0.25, 0.25, 0.25]], "relaxed_in": "r²SCAN", "starting_structure": "a calculated one from the Materials Project"}, "ground_state": {"method": "r²SCAN", "program": "dft", "energy_above_hull_meV_per_atom": 106}, "notes_on_the_results": {"notes": ["By their coarse meshes of k-points, the list's energies can be several meV off.", "Another structure of this formula, one built by analogy with a form of WCoB, in space group Pnma, lies 46 meV per atom below the crystal.", "Spins are opposed in all of the Cr–Cr pairs at 2.32 Å and in all at 2.41 Å.", "This is the lowest state found from 32 collinear starts. The list's distances and energies, per Cr or Co atom, are from rougher runs with fewer k-points, on one structure close to the final one. With the two compared states relaxed and with the full k-points, this state lies 39 meV per Cr or Co atom below parallel spins. The list leaves out further states, from +35 up."]}}